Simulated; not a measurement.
{"formula": "Li2AgLaBr6", "space_group": "R3", "property": "effective masses", "method": {"name": "r²SCAN+rVV10 without spin–orbit coupling or phonons, as the bare bands' conductivity masses, averaged over each edge's carriers at 300 K", "program": "The DFT code and BoltzTraP2 26.3.1"}, "notes": ["A carrier's mass is the harmonic mean over directions.", "The distance to the next band is the least at one k-point, among the states within 0.1 eV of the edge.", "Values are capped at 50 mₑ. A heavier mass is only rough, and the interpolation's noise can make it far too light.", "Coordinates of k are in the reciprocal axes of the conventional cell.", "The remaining notes are on the crystal's structure and ground state.", "r²SCAN+rVV10 puts Cu's and Ag's filled d levels too high, so such a compound's gap is typically 1 to 2 eV too narrow, and can close."], "caution": "Some of these results are doubtful; see the notes after them.", "structure": {"cell": {"a": 7.049, "c": 19.056}, "sites": [["Li", "3a", 0, 0, 0], ["Li", "3a", 0, 0, 0.4969], ["Ag", "3a", 0, 0, 0.2038], ["La", "3a", 0, 0, 0.694], ["Br", "9b", 0.0041, 0.6366, 0.257], ["Br", "9b", 0.0106, 0.3786, 0.7597]], "relaxed_in": "r²SCAN+rVV10", "starting_structure": "a calculated one from the Alexandria database"}, "values": {"electron_mass_mₑ": "over 50", "electron_masses_by_direction_mₑ": {"in the ab plane": "over 50", "along c": "over 50"}, "electron_density_of_states_mass_mₑ": 49, "effective_density_of_conduction_states_at_300_K_per_cm3": 8.7e+21, "conduction_bottom_at": "zone-boundary point k = (0, 0, 1.5)", "distance_to_the_next_conduction_band_eV": 0.01, "hole_mass_mₑ": 2.8, "hole_masses_by_direction_mₑ": {"in the ab plane": 3.3, "along c": 2.1}, "hole_density_of_states_mass_mₑ": 4.4, "effective_density_of_valence_states_at_300_K_per_cm3": 2.3e+20, "valence_top_at": "near k = (0, 0, 0.79)", "distance_to_the_next_valence_band_eV": 0.02}, "ground_state": {"method": "r²SCAN+rVV10", "program": "dft", "energy_above_hull_meV_per_atom": 60, "magnetic_order": "none"}, "notes_on_the_results": {"notes": ["The conduction band comes within 0.02 eV of its bottom at a point near k = (0, 0, 0.79) too.", "Electrons, whose edge lies at the zone-boundary point k = (0, 0, 1.5): 220 mₑ in the ab plane and 140 along c, with a harmonic mean of 180. Their band comes within 0.02 eV of that edge at a point near k = (0, 0, 0.79), where the gap counts as direct. Their density-of-states mass, with all bands and valleys, is 49.4 mₑ. At the edge's own wavevector, the next band lies 0.02 eV higher. Among the states within 0.1 eV of the edge, that vertical distance falls to about 0.01 eV.", "HSE06 puts the conduction bottom at zone-boundary point k = (0, 0.5, 1), so the electrons' masses may differ from these."], "on_the_method": {"known_error": "We have no test on bands as narrow as its electrons', whose masses depend strongly on the functional, and whose real carriers often hop as small polarons, while in our tests the holes' masses of nine semiconductors were 13% off HSE06's."}}, "run_times": {"this_property": ["r²SCAN+rVV10 single point with band energies, 3 runs (10 atoms, 50 k-points): from 7 s (bands at 1 k-point) to 16 s (bands at 40 k-points) on 4 vCPUs (Intel Xeon), summing to 33 s.", "r²SCAN+rVV10 single point with band energies, 4 runs (10 atoms, 50 k-points): from 10 s (bands at 91 k-points) to 28 s (bands at 320 k-points) on 16 vCPUs (Intel Xeon), summing to 80 s.", "BoltzTraP2, band interpolation and Boltzmann transport (10 atoms, 10 bands, 366 irreducible k-points): 20 s on 4 vCPUs (Intel Xeon).", "Together these used 25 vCPU-minutes."]}}